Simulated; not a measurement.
{"formula": "Ru2FeSn", "space_group": "Fm-3m", "property": "optical response and colour of a metal", "method": {"name": "r²SCAN", "program": "dft", "known_error": "In our tests on 21 metals, its reflectance near 633 nm missed the measured one by 4 percentage points in the median, but by 19 to 28 in copper, TiN and AuAl₂, and in an earlier test by 38 in VN."}, "notes": ["The spectrum is that of independent particles, without local fields or spin–orbit coupling. The free electrons' damping isn't calculated, but taken as 0.1 eV. The transitions between bands are smeared by 0.1 eV, and their lifetimes, which would smooth peaks and dips, are left out.", "A reflectance is a flat surface's at normal incidence, and the colour is that of its mirror reflection in daylight. They and ε are means over polarisations. The film is free-standing and has that mean ε, and the sunlight is AM1.5G. The sphere is far smaller than the wavelength, and a value for a range is a mean over photon energy.", "These are the figures of the magnetic order that is given, and can change much with that order. The plasma energy and colour can be far off if the moments are false.", "The lowest plasmon is taken as the first energy at which ε₁ rises through zero with an ε₂ under 2, or under 5 if that zero is sharp. The strongest peak of energy loss can lie far higher. Over 8 eV ε₁ often grazes zero, so the plasmon can be many eV wide, and another zero could have counted. Its energy hasn't been tested against measurement.", "The remaining notes are on the crystal's structure and ground state.", "r²SCAN can give a metal moments that are too large, or that the real one lacks, and can choose the wrong order."], "values": {"unscreened_plasma_energy_of_free_electrons_eV": 4.82, "lowest_plasmon_eV": 9.03, "interband_onset_eV": null, "reflectance_percent": {"450 nm": 58, "550 nm": 61, "633 nm": 54, "650 nm": 53}, "permittivity_at_633_nm": {"ε1": 14, "ε2": 27}, "interband_ε2": {"0.5 eV": 15, "0.75 eV": 12, "1 eV": 11, "1.25 eV": 11, "1.5 eV": 25, "2 eV": 28, "3 eV": 15, "5 eV": 6.5}, "colour_CIELAB": {"L*": 81, "a*": -3, "b*": 1, "C*": 3}, "sunlight_absorbed_by_an_opaque_piece_percent": 45, "daylight_through_a_10_nm_film_percent": 14, "absorption_of_a_small_sphere_in_water_um2_per_um3": {"400 to 700 nm": 11, "700 to 1350 nm": 4.4}, "mean_interband_ε2_from_800_to_2500_nm": 14}, "structure": {"cell": {"a": 6.184}, "sites": [["Ru", "8c", 0.25, 0.25, 0.25], ["Fe", "4a", 0, 0, 0], ["Sn", "4b", 0.5, 0.5, 0.5]], "relaxed_in": "r²SCAN", "starting_structure": "a measured one from the Crystallography Open Database"}, "ground_state": {"method": "r²SCAN", "program": "dft", "energy_above_hull_meV_per_atom": 0, "magnetic_order": "ferromagnetic"}, "notes_on_the_results": {"notes": ["The mean ε₁ first rises through zero at 0.98 eV, but with an ε₂ of 14 that is too damped to count as a plasmon. The lowest zero that is sharp, or has little loss, is the plasmon at 9.03 eV.", "Up to 8 eV, the mean ε₂ of the transitions between bands has a local peak of 35 at 2.2 eV. It is already over 1 at 0.3 eV, the lowest energy that is looked at, so no onset is given. A clear window, in which it stays under 1 just above the plasmon, is looked for only where the plasmon lies under 5 eV.", "Between 0.5 and 5 eV, a small sphere of it in water absorbs with its most prominent peak at 1.00 eV, where its cross-section for each volume is 7.3 μm² per μm³ and ε is 1.1 + 13i. By 5 eV that cross-section has risen further, to 70. The sphere's plasmon needs ε₁ near −3.5 and a small ε₂."]}, "run_times": {"this_property": ["r²SCAN single point with independent-particle optics (4 atoms, 15×15×15 k-mesh, 34 empty bands, spin-polarised): 4.0 min on 4 vCPUs (AMD EPYC)."]}}